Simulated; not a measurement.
{"series": "The ions of PtX2, in the gas", "what_changes": "the ligand X", "about": "These values are gathered from the members' own records, and the series may have further members that aren't given here. A pair of members is compared in the methods that have both. The methods disagree on it if two put it in opposite orders, each by more than any stated margin, and it's otherwise too close to tell if one is within that margin. Signs are counted likewise. A percentage is null where the mean size is within the margin. Agreement between methods doesn't show that they're right.", "quantities": [{"quantity": "the vertical ionisation energy, in eV", "methods_and_checks": ["Single points in PySCF, in a triple-zeta basis with diffuse functions (quadruple zeta for CCSD(T)), on ωB97X-D3(BJ) structures, with a shared spin–orbit shift and, unless the value is vertical, zero-point energy. A member may never have been made. The check that follows covers only the members that are marked as within it. On 24 measured vertical ionisation energies of transition metals' compounds (d⁰ and d¹⁰ halides and oxides, metallocenes and two carbonyls), ωB97M-V is off by a mean of 0.22 eV (2.3%), which passes the limit of 5% that was set beforehand, as do its trends."], "members": [{"member": "PtCp2 (X = Cp)", "ωB97M-V": 6.83, "PBE0-D3(BJ)": 6.65, "r²SCAN-D4": 6.55, "B2GP-PLYP-D3(BJ)": 6.71}, {"member": "Pt(allyl)2 (X = allyl, allyl)", "ωB97M-V": 7.88, "PBE0-D3(BJ)": 7.77, "r²SCAN-D4": 7.68, "B2GP-PLYP-D3(BJ)": 7.89, "CCSD(T)": 7.9}, {"member": "PtH2 (X = H)", "ωB97M-V": 9.07, "PBE0-D3(BJ)": 9.13, "r²SCAN-D4": 9.17, "B2GP-PLYP-D3(BJ)": 9.22, "CCSD(T)": 9.22}, {"member": "PtMe2 (X = Me)", "ωB97M-V": 8.32, "PBE0-D3(BJ)": 8.33, "r²SCAN-D4": 8.38, "B2GP-PLYP-D3(BJ)": 8.47, "CCSD(T)": 8.5}, {"member": "PtF2 (X = F)", "ωB97M-V": 11.46, "PBE0-D3(BJ)": 11.4, "r²SCAN-D4": 11.44, "B2GP-PLYP-D3(BJ)": 11.5, "CCSD(T)": 11.61}, {"member": "PtCl2 (X = Cl)", "ωB97M-V": 10.59, "PBE0-D3(BJ)": 10.42, "r²SCAN-D4": 10.46, "B2GP-PLYP-D3(BJ)": 10.43, "CCSD(T)": 10.64}, {"member": "PtBr2 (X = Br)", "ωB97M-V": 10.1, "PBE0-D3(BJ)": 9.9, "r²SCAN-D4": 9.95, "B2GP-PLYP-D3(BJ)": 10.09, "CCSD(T)": 10.13}, {"member": "PtI2 (X = I)", "note": "The spin–orbit shift, which is only rough for a transition metal's ions, is 0.32 eV for this value.", "ωB97M-V": 9.11, "PBE0-D3(BJ)": 9.05, "r²SCAN-D4": 9.12, "B2GP-PLYP-D3(BJ)": 9.28, "CCSD(T)": 9.29}, {"member": "Pt(OH)2 (X = OH, hydroxo)", "note": "In ωB97M-V, Pt(OH)2⁺ at the neutral's structure is a mixture of spins (⟨S²⟩ is 1.04, against 0.75 for a pure doublet), and no energy is corrected for that. The singlet of Pt(OH)2 lies too close to its triplet to be sure of its spin.", "ωB97M-V": 9.74, "PBE0-D3(BJ)": 9.63, "r²SCAN-D4": 9.49, "B2GP-PLYP-D3(BJ)": 10.07, "CCSD(T)": 9.72}, {"member": "Pt(O2CH)2 (X = O2CH, formato)", "ωB97M-V": 9.6, "PBE0-D3(BJ)": 9.42, "r²SCAN-D4": 9.18, "B2GP-PLYP-D3(BJ)": 9.58, "CCSD(T)": 9.59}, {"member": "Pt(OAc)2 (X = OAc, acetato)", "ωB97M-V": 9.0, "PBE0-D3(BJ)": 8.8, "r²SCAN-D4": 8.54, "B2GP-PLYP-D3(BJ)": 8.97}, {"member": "Pt(acac)2 (X = acac, acetylacetonato)", "ωB97M-V": 7.69, "PBE0-D3(BJ)": 7.35, "r²SCAN-D4": 7.1, "B2GP-PLYP-D3(BJ)": 7.5}], "agreement": {"margin": 0.05, "all methods": {"on_each_member's_sign": {"agree": 12, "disagree": 0}, "on_each_pair's_order": {"agree": 63, "disagree": 1, "too_close_to_tell": 2}}, "PBE0-D3(BJ) against ωB97M-V": {"on_each_member's_sign": {"agree": 12, "disagree": 0}, "on_each_pair's_order": {"agree": 65, "disagree": 0, "too_close_to_tell": 1}, "mean_difference": -0.128, "mean_absolute_difference_as_percent_of_the_mean_size": 1.5, "mean_absolute_difference_in_changes_between_members_as_percent_of_their_mean_size": 8.0}, "r²SCAN-D4 against ωB97M-V": {"on_each_member's_sign": {"agree": 12, "disagree": 0}, "on_each_pair's_order": {"agree": 64, "disagree": 0, "too_close_to_tell": 2}, "mean_difference": -0.194, "mean_absolute_difference_as_percent_of_the_mean_size": 2.4, "mean_absolute_difference_in_changes_between_members_as_percent_of_their_mean_size": 16.7}, "B2GP-PLYP-D3(BJ) against ωB97M-V": {"on_each_member's_sign": {"agree": 12, "disagree": 0}, "on_each_pair's_order": {"agree": 64, "disagree": 0, "too_close_to_tell": 2}, "mean_difference": 0.0267, "mean_absolute_difference_as_percent_of_the_mean_size": 1.3, "mean_absolute_difference_in_changes_between_members_as_percent_of_their_mean_size": 11.5}, "CCSD(T) against ωB97M-V": {"on_each_member's_sign": {"agree": 9, "disagree": 0}, "on_each_pair's_order": {"agree": 35, "disagree": 0, "too_close_to_tell": 1}, "mean_difference": 0.0811, "mean_absolute_difference_as_percent_of_the_mean_size": 0.9, "mean_absolute_difference_in_changes_between_members_as_percent_of_their_mean_size": 7.3}}}, {"quantity": "the adiabatic ionisation energy, in eV", "methods_and_checks": ["Single points in PySCF, in a triple-zeta basis with diffuse functions (quadruple zeta for CCSD(T)), on ωB97X-D3(BJ) structures, with a shared spin–orbit shift and, unless the value is vertical, zero-point energy. A member may never have been made. Each ion has the lowest form that any start reached. Other isomers weren't searched for, and may lie lower. The check that follows covers only the members that are marked as within it. On 23 measured adiabatic ionisation energies of transition metals' compounds (small oxides, carbonyls, Cp compounds and three monofluorides), ωB97M-V is off by a mean of 0.22 eV (2.9%), which passes the limit of 5% that was set beforehand, as do its trends."], "members": [{"member": "PtCp2 (X = Cp)", "note": "It's within the check.", "ωB97M-V": 5.89, "PBE0-D3(BJ)": 5.9, "r²SCAN-D4": 5.96, "B2GP-PLYP-D3(BJ)": 5.97}, {"member": "Pt(allyl)2 (X = allyl, allyl)", "ωB97M-V": 7.5, "PBE0-D3(BJ)": 7.42, "r²SCAN-D4": 7.33, "B2GP-PLYP-D3(BJ)": 7.47, "CCSD(T)": 7.54}, {"member": "PtH2 (X = H)", "ωB97M-V": 9.06, "PBE0-D3(BJ)": 9.12, "r²SCAN-D4": 9.17, "B2GP-PLYP-D3(BJ)": 9.22, "CCSD(T)": 9.22}, {"member": "PtMe2 (X = Me)", "ωB97M-V": 8.29, "PBE0-D3(BJ)": 8.31, "r²SCAN-D4": 8.35, "B2GP-PLYP-D3(BJ)": 8.43, "CCSD(T)": 8.46}, {"member": "PtF2 (X = F)", "ωB97M-V": 11.37, "PBE0-D3(BJ)": 11.3, "r²SCAN-D4": 11.38, "B2GP-PLYP-D3(BJ)": 11.42, "CCSD(T)": 11.55}, {"member": "PtCl2 (X = Cl)", "ωB97M-V": 10.56, "PBE0-D3(BJ)": 10.39, "r²SCAN-D4": 10.44, "B2GP-PLYP-D3(BJ)": 10.41, "CCSD(T)": 10.62}, {"member": "PtBr2 (X = Br)", "note": "The methods disagree on the spin of PtBr2⁺: the quartet is lower in PBE0-D3(BJ) and r²SCAN-D4, by up to 0.10 eV. The relaxed PtBr2⁺ is taken as the doublet in every method.", "ωB97M-V": 10.1, "PBE0-D3(BJ)": 10.02, "r²SCAN-D4": 10.03, "B2GP-PLYP-D3(BJ)": 9.88, "CCSD(T)": 10.05}, {"member": "PtI2 (X = I)", "note": "With the spin–orbit shift, which the relaxation lacks, the relaxed PtI2⁺ is 0.16 eV higher than at the neutral's structure, so it may not be the lowest form.", "ωB97M-V": 9.27, "PBE0-D3(BJ)": 9.25, "r²SCAN-D4": 9.32, "B2GP-PLYP-D3(BJ)": 9.04, "CCSD(T)": 9.2}, {"member": "Pt(OH)2 (X = OH, hydroxo)", "note": "The singlet of Pt(OH)2 lies too close to its triplet to be sure of its spin. The quartet of Pt(OH)2⁺ lies too close to its doublet to be sure of its spin.", "ωB97M-V": 9.65, "PBE0-D3(BJ)": 9.54, "r²SCAN-D4": 9.42, "B2GP-PLYP-D3(BJ)": 9.49, "CCSD(T)": 9.53}, {"member": "Pt(O2CH)2 (X = O2CH, formato)", "ωB97M-V": 9.43, "PBE0-D3(BJ)": 9.25, "r²SCAN-D4": 9.05, "B2GP-PLYP-D3(BJ)": 9.42, "CCSD(T)": 9.43}, {"member": "Pt(OAc)2 (X = OAc, acetato)", "ωB97M-V": 8.8, "PBE0-D3(BJ)": 8.6, "r²SCAN-D4": 8.38, "B2GP-PLYP-D3(BJ)": 8.8}, {"member": "Pt(acac)2 (X = acac, acetylacetonato)", "ωB97M-V": 7.47, "PBE0-D3(BJ)": 7.15, "r²SCAN-D4": 6.93, "B2GP-PLYP-D3(BJ)": 7.32}], "agreement": {"margin": 0.05, "all methods": {"on_each_member's_sign": {"agree": 12, "disagree": 0}, "on_each_pair's_order": {"agree": 61, "disagree": 3, "too_close_to_tell": 2}}, "PBE0-D3(BJ) against ωB97M-V": {"on_each_member's_sign": {"agree": 12, "disagree": 0}, "on_each_pair's_order": {"agree": 64, "disagree": 0, "too_close_to_tell": 2}, "mean_difference": -0.095, "mean_absolute_difference_as_percent_of_the_mean_size": 1.2, "mean_absolute_difference_in_changes_between_members_as_percent_of_their_mean_size": 7.3}, "r²SCAN-D4 against ωB97M-V": {"on_each_member's_sign": {"agree": 12, "disagree": 0}, "on_each_pair's_order": {"agree": 62, "disagree": 2, "too_close_to_tell": 2}, "mean_difference": -0.136, "mean_absolute_difference_as_percent_of_the_mean_size": 2.1, "mean_absolute_difference_in_changes_between_members_as_percent_of_their_mean_size": 14.4}, "B2GP-PLYP-D3(BJ) against ωB97M-V": {"on_each_member's_sign": {"agree": 12, "disagree": 0}, "on_each_pair's_order": {"agree": 64, "disagree": 1, "too_close_to_tell": 1}, "mean_difference": -0.0433, "mean_absolute_difference_as_percent_of_the_mean_size": 1.3, "mean_absolute_difference_in_changes_between_members_as_percent_of_their_mean_size": 9.3}, "CCSD(T) against ωB97M-V": {"on_each_member's_sign": {"agree": 9, "disagree": 0}, "on_each_pair's_order": {"agree": 35, "disagree": 0, "too_close_to_tell": 1}, "mean_difference": 0.0411, "mean_absolute_difference_as_percent_of_the_mean_size": 1.0, "mean_absolute_difference_in_changes_between_members_as_percent_of_their_mean_size": 9.7}}}, {"quantity": "the adiabatic electron affinity, in eV", "methods_and_checks": ["Single points in PySCF, in a triple-zeta basis with diffuse functions (quadruple zeta for CCSD(T)), on ωB97X-D3(BJ) structures, with a shared spin–orbit shift and, unless the value is vertical, zero-point energy. A member may never have been made. Each ion has the lowest form that any start reached. Other isomers weren't searched for, and may lie lower. The check that follows covers only the members that are marked as within it. On 36 measured adiabatic electron affinities of transition metals' compounds (mostly oxides and carbonyls, with only two halides), ωB97M-V is off by a mean of 0.20 eV (9.8%), which passes the limit of 12% that was set beforehand, as do its trends."], "members": [{"member": "PtCp2 (X = Cp)", "note": "PtCp2⁻ has 1 stretched or broken Pt–C bond (3.18 Å). So this value isn't comparable with an intact ion's.", "ωB97M-V": 1.09, "PBE0-D3(BJ)": 1.16, "r²SCAN-D4": 1.29, "B2GP-PLYP-D3(BJ)": 1.03}, {"member": "Pt(allyl)2 (X = allyl, allyl)", "note": "Pt(allyl)2⁻ has 1 new C–C contact at a bonding distance (1.56 Å). So this value isn't comparable with an intact ion's. In ωB97M-V the anion lies above the neutral and a free electron, so it's at best metastable.", "ωB97M-V": -0.27, "PBE0-D3(BJ)": -0.13, "r²SCAN-D4": -0.14, "B2GP-PLYP-D3(BJ)": -0.19, "CCSD(T)": -0.13}, {"member": "PtH2 (X = H)", "ωB97M-V": 0.89, "PBE0-D3(BJ)": 0.9, "r²SCAN-D4": 0.95, "B2GP-PLYP-D3(BJ)": 0.81, "CCSD(T)": 0.84}, {"member": "PtMe2 (X = Me)", "ωB97M-V": 0.95, "PBE0-D3(BJ)": 0.86, "r²SCAN-D4": 0.86, "B2GP-PLYP-D3(BJ)": 0.78, "CCSD(T)": 0.91}, {"member": "PtF2 (X = F)", "ωB97M-V": 3.16, "PBE0-D3(BJ)": 3.07, "r²SCAN-D4": 2.91, "B2GP-PLYP-D3(BJ)": 3.24, "CCSD(T)": 3.21}, {"member": "PtCl2 (X = Cl)", "ωB97M-V": 3.62, "PBE0-D3(BJ)": 3.41, "r²SCAN-D4": 3.23, "B2GP-PLYP-D3(BJ)": 3.58, "CCSD(T)": 3.59}, {"member": "PtBr2 (X = Br)", "ωB97M-V": 3.68, "PBE0-D3(BJ)": 3.42, "r²SCAN-D4": 3.23, "B2GP-PLYP-D3(BJ)": 3.57, "CCSD(T)": 3.62}, {"member": "PtI2 (X = I)", "ωB97M-V": 3.77, "PBE0-D3(BJ)": 3.44, "r²SCAN-D4": 3.24, "B2GP-PLYP-D3(BJ)": 3.51, "CCSD(T)": 3.59}, {"member": "Pt(OH)2 (X = OH, hydroxo)", "note": "The singlet of Pt(OH)2 lies too close to its triplet to be sure of its spin.", "ωB97M-V": 2.44, "PBE0-D3(BJ)": 2.38, "r²SCAN-D4": 2.32, "B2GP-PLYP-D3(BJ)": 2.57, "CCSD(T)": 2.62}, {"member": "Pt(O2CH)2 (X = O2CH, formato)", "note": "Pt(O2CH)2⁻ has 2 stretched or broken Pt–O bonds (2.90 Å). So this value isn't comparable with an intact ion's.", "ωB97M-V": 1.92, "PBE0-D3(BJ)": 1.86, "r²SCAN-D4": 1.76, "B2GP-PLYP-D3(BJ)": 1.95, "CCSD(T)": 1.8}, {"member": "Pt(OAc)2 (X = OAc, acetato)", "ωB97M-V": 1.43, "PBE0-D3(BJ)": 1.34, "r²SCAN-D4": 1.27, "B2GP-PLYP-D3(BJ)": 1.44}, {"member": "Pt(acac)2 (X = acac, acetylacetonato)", "ωB97M-V": 0.02, "PBE0-D3(BJ)": 0.16, "r²SCAN-D4": 0.36, "B2GP-PLYP-D3(BJ)": -0.02}], "agreement": {"margin": 0.05, "all methods": {"on_each_member's_sign": {"agree": 11, "disagree": 0, "too_close_to_tell": 1}, "on_each_pair's_order": {"agree": 61, "disagree": 3, "too_close_to_tell": 2}}, "PBE0-D3(BJ) against ωB97M-V": {"on_each_member's_sign": {"agree": 11, "disagree": 0, "too_close_to_tell": 1}, "on_each_pair's_order": {"agree": 62, "disagree": 0, "too_close_to_tell": 4}, "mean_difference": -0.0692, "mean_absolute_difference_as_percent_of_the_mean_size": 6.7, "mean_absolute_difference_in_changes_between_members_as_percent_of_their_mean_size": 10.1}, "r²SCAN-D4 against ωB97M-V": {"on_each_member's_sign": {"agree": 11, "disagree": 0, "too_close_to_tell": 1}, "on_each_pair's_order": {"agree": 61, "disagree": 1, "too_close_to_tell": 4}, "mean_difference": -0.118, "mean_absolute_difference_as_percent_of_the_mean_size": 12.4, "mean_absolute_difference_in_changes_between_members_as_percent_of_their_mean_size": 18.6}, "B2GP-PLYP-D3(BJ) against ωB97M-V": {"on_each_member's_sign": {"agree": 11, "disagree": 0, "too_close_to_tell": 1}, "on_each_pair's_order": {"agree": 62, "disagree": 2, "too_close_to_tell": 2}, "mean_difference": -0.0358, "mean_absolute_difference_as_percent_of_the_mean_size": 4.7, "mean_absolute_difference_in_changes_between_members_as_percent_of_their_mean_size": 7.7}, "CCSD(T) against ωB97M-V": {"on_each_member's_sign": {"agree": 9, "disagree": 0}, "on_each_pair's_order": {"agree": 33, "disagree": 0, "too_close_to_tell": 3}, "mean_difference": -0.0122, "mean_absolute_difference_as_percent_of_the_mean_size": 4.1, "mean_absolute_difference_in_changes_between_members_as_percent_of_their_mean_size": 7.9}}}, {"quantity": "the peak of the total cross section for ionisation by electrons, in Å²", "methods_and_checks": ["The binary-encounter-Bethe (BEB) model, on PySCF's Hartree–Fock orbitals with its threshold moved to DFT's ionisation energy, or on G₀W₀'s levels from ωB97X-D3(BJ). Both have core potentials beyond Ne. On 1 measured peak cross section of a transition metal's compound, BEB on Hartree–Fock's levels is off by 0.30 Å² (2.0%), but that is too few to judge."], "members": [{"member": "PtCp2 (X = Cp)", "BEB on Hartree–Fock's levels": 28.4, "BEB on G₀W₀'s levels": 33.5}, {"member": "Pt(allyl)2 (X = allyl, allyl)", "BEB on Hartree–Fock's levels": 20.9, "BEB on G₀W₀'s levels": 24.7}, {"member": "PtH2 (X = H)", "BEB on Hartree–Fock's levels": 7.43, "BEB on G₀W₀'s levels": 8.51}, {"member": "PtMe2 (X = Me)", "BEB on Hartree–Fock's levels": 12.9, "BEB on G₀W₀'s levels": 15.0}, {"member": "PtF2 (X = F)", "BEB on Hartree–Fock's levels": 6.42, "BEB on G₀W₀'s levels": 7.94}, {"member": "PtCl2 (X = Cl)", "BEB on Hartree–Fock's levels": 10.7, "BEB on G₀W₀'s levels": 12.8}, {"member": "PtBr2 (X = Br)", "BEB on Hartree–Fock's levels": 12.3, "BEB on G₀W₀'s levels": 14.7}, {"member": "PtI2 (X = I)", "BEB on Hartree–Fock's levels": 14.9, "BEB on G₀W₀'s levels": 17.6}, {"member": "Pt(OH)2 (X = OH, hydroxo)", "note": "The singlet of Pt(OH)2 lies too close to its triplet to be sure of its spin.", "BEB on Hartree–Fock's levels": 8.79, "BEB on G₀W₀'s levels": 10.8}, {"member": "Pt(O2CH)2 (X = O2CH, formato)", "BEB on Hartree–Fock's levels": 13.9, "BEB on G₀W₀'s levels": 16.8}, {"member": "Pt(OAc)2 (X = OAc, acetato)", "BEB on Hartree–Fock's levels": 18.9, "BEB on G₀W₀'s levels": 22.7}, {"member": "Pt(acac)2 (X = acac, acetylacetonato)", "BEB on Hartree–Fock's levels": 33.3, "BEB on G₀W₀'s levels": 40.2}], "agreement": {"BEB on G₀W₀'s levels against BEB on Hartree–Fock's levels": {"on_each_member's_sign": {"agree": 12, "disagree": 0}, "on_each_pair's_order": {"agree": 66, "disagree": 0}, "mean_difference": 3.03, "mean_absolute_difference_as_percent_of_the_mean_size": 19.3, "mean_absolute_difference_in_changes_between_members_as_percent_of_their_mean_size": 19.4}}}, {"quantity": "the mean static electronic polarisability, in Å³", "methods_and_checks": ["ωB97M-V without its VV10 term, in PySCF, with all electrons in x2c-TZVPPall and diffuse functions. The polarisability is the electronic part alone, from the dipole in small static fields. The check that follows covers only the members that are marked as within it. On 16 measured polarisabilities (of hydrides, halides, three metallocenes and OsO4), ωB97M-V is off by a mean of 0.31 Å³ (3.6%), which passes the limit of 6% that was set beforehand, as do its trends."], "members": [{"member": "PtCp2 (X = Cp)", "ωB97M-V": 22.4}, {"member": "Pt(allyl)2 (X = allyl, allyl)", "ωB97M-V": 16.0}, {"member": "PtH2 (X = H)", "ωB97M-V": 5.8}, {"member": "PtMe2 (X = Me)", "ωB97M-V": 10.1}, {"member": "PtF2 (X = F)", "ωB97M-V": 5.11}, {"member": "PtCl2 (X = Cl)", "ωB97M-V": 10.4}, {"member": "PtBr2 (X = Br)", "ωB97M-V": 13.5}, {"member": "PtI2 (X = I)", "ωB97M-V": 19.6}, {"member": "Pt(OH)2 (X = OH, hydroxo)", "note": "The singlet of Pt(OH)2 lies too close to its triplet to be sure of its spin.", "ωB97M-V": 7.14}, {"member": "Pt(O2CH)2 (X = O2CH, formato)", "ωB97M-V": 9.99}, {"member": "Pt(OAc)2 (X = OAc, acetato)", "ωB97M-V": 14.2}, {"member": "Pt(acac)2 (X = acac, acetylacetonato)", "ωB97M-V": 27.2}]}]}